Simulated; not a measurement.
{"formula": "Rb2SrThS4", "space_group": "P2/m", "property": "point defect", "of": {"defect": "Sr on Rb's site", "site": ["Rb", "1e", 0.5, 0.5, 0]}, "method": {"name": "r²SCAN+rVV10 supercell at one k-point, searched from several starting structures in PBEsol, corrected for its size, and set against HSE06's band edges", "program": "VASP 6.6.1, with our DFT code for the band edges and the permittivity, and pydefect 0.10.1 for the correction"}, "notes": ["Charges from +1 to −1 were calculated, in a supercell of 48 atoms whose images lie 11.3 Å apart. There, at one mean-value k-point, away from Γ, VASP relaxed eleven defect structures with PBEsol, and then, with r²SCAN+rVV10, the best at each charge that the defect held. A relaxation stops, often at its first step in the second functional, once it is predicted to gain under 4 meV more in the first or 8 meV in the second, and that gain is counted. One that runs out of steps may have up to 50 meV left. The size correction (after Kumagai and Oba) uses a static permittivity of 7.2 to 12.3 by axis. Of two sites it is on the one that is lowest at a charge of +1, by 0.98 eV in PBEsol. Its other charges were started only there, and on another site its levels may differ.", "The remaining notes are on the crystal's structure and ground state.", "The gap in r²SCAN+rVV10 is typically 20 to 30% too narrow, by our tests."], "caution": "Some of these results are doubtful; see the notes after them.", "structure": {"cell": {"a": 7.405, "b": 4.277, "c": 7.987, "beta": 107.87}, "sites": [["Rb", "1a", 0, 0, 0], ["Rb", "1e", 0.5, 0.5, 0], ["Sr", "1f", 0, 0.5, 0.5], ["Th", "1g", 0.5, 0, 0.5], ["S", "2m", 0.2556, 0, 0.701], ["S", "2n", 0.2831, 0.5, 0.3007]], "relaxed_in": "r²SCAN+rVV10", "starting_structure": "a calculated one from the Alexandria database"}, "values": {"host_band_gap_eV": 3.2, "stable_charges": [1, 0], "further_charges_may_be_stable": true, "transition_levels": [{"charges": "+1/0", "above_valence_band_eV": 2.94, "below_conduction_band_eV": 0.27, "kind": "electron localised at the defect"}], "formation_energy_with_fermi_level_at_valence_band_top_eV": {"+1": -2.57, "0": 0.37}, "formation_energy_with_fermi_level_in_mid_gap_eV": -0.96, "growth_for_these_energies": {"favours_the_defect": "most", "chemical_potentials_from_elements_at_0_K_eV": {"Sr": -1.19, "Rb": 0.0}, "in_equilibrium_with": ["solid SrS from the Materials Project", "solid Rb₂ThS₃ from Alexandria", "solid ThS from the Materials Project"]}, "opposite_growth": {"chemical_potentials_from_elements_at_0_K_eV": {"Sr": -4.25, "Rb": -1.48}, "in_equilibrium_with": ["solid SrS from the Materials Project", "solid Rb₂S₂ from the Materials Project"], "adds_to_formation_energy_eV": 1.58}, "unpaired_electrons": {"+1": 0, "0": 1}, "capture_of_a_carrier": {"charge_before": 0, "captures": "hole", "zero_phonon_line_eV": 2.94, "relaxation_energy_eV": 0.43, "mean_phonon_energy_meV": 27, "huang_rhys_factor": 16.0, "classical_barrier_to_nonradiative_capture_eV": 3.63, "emission_peak_if_radiative_eV": 2.51, "emission_width_at_300_K_eV": 0.37}}, "ground_state": {"method": "r²SCAN+rVV10", "program": "our DFT code", "energy_above_hull_meV_per_atom": 1, "magnetic_order": "none"}, "notes_on_the_results": {"notes": ["Aligned by the mean electrostatic potential, HSE06's valence-band top lies 0.37 eV below r²SCAN+rVV10's, and its conduction-band bottom 0.17 eV above r²SCAN+rVV10's, whose gap is 2.66 eV with the supercell's settings. These values leave out spin–orbit coupling, which hardly changes the ground state's gap. Unless it is said below, a deep level stays put while those edges move, so its depth changes by that edge's shift.", "At the level (+1/0) the electron is localised on a pair of Th that were 4.28 Å apart. Its energy is taken from the orbital that it fills, in the distorted cell with that orbital empty, since r²SCAN would spread it out, and moves with the conduction-band bottom from r²SCAN to HSE06. It isn't known whether the defect can turn negative, since no starting structure put a second electron into the first one's distortion.", "At a charge of +1, it has 6 S at 3.07 to 3.11 Å, where Rb had 6 S at 3.27 to 3.30 Å. At a charge of 0 the defect has the localised electron. It is shared by two Th, which close from 4.28 to 4.09 Å and hold 37% of its orbital each.", "These energies put the crystal 1 meV per atom above its competing phases of other formulas, which is within the functional's error, so it is taken as level with them, which narrows the chemical potentials' range or fixes them.", "At a charge of 0 the defect can capture a hole from the valence-band top, which frees 2.94 eV. The atoms then move, by 2.7 amu^½ Å in mass-weighted distance, and give 0.43 eV to phonons, so the emission peaks at 2.51 eV. Of that relaxation, 0.21 eV is the correction for the cell's size, mostly for the ions' polarisation beyond it. The motion and its forces are only those within the cell. By the forces that set off that motion, the phonons' mean energy is 27 meV, and so the Huang–Rhys factor is 16. That makes the band 0.25 eV wide at half its height in the cold, and 0.37 eV at 300 K. The two states' parabolas cross 3.6 eV up, which is the classical barrier to capture without light. Any error in HSE06's gap passes into these energies. Stiff modes rule the phonons' mean energy, so the Huang–Rhys factor is a lower bound. The hole is taken from its band's edge, though by this method it first traps itself in this crystal, by 0.19 eV, which would lower the zero-phonon line by as much. In our tests in GaN, this method's emission peaks were 0.15 to 0.9 eV too low.", "Much of the conduction-band bottom lies on Th, whose 5f levels r²SCAN+rVV10 misplaces, so the defect's levels are less sure than usual. At a charge of −1 the extra electrons spread widely from each of the search's usual starting structures that settled in PBEsol, whose conduction band lies too low. So four distorted starting structures were relaxed again at a k-point where that band lies 0.15 eV higher. None gave a settled structure with those electrons localised in the gap. A DX centre isn't ruled out.", "With the Fermi level less than 2.57 eV above the valence-band top its energy is below zero, so it would form until it had pushed the Fermi level back.", "Only the nearest neighbours are listed, so longer bonds may be left out. HSE06 often makes so wide a gap too narrow, by a few tenths of an eV or, in the widest, by over 2 eV, so levels may lie further from one edge or both than is given, and one just inside the true gap may be missed. The edges' error also passes into the formation energies of charged states, and of those with a shallow or localised carrier."], "on_the_method": {"known_error": "This sort of defect wasn't checked systematically, but donors' levels deeper than 0.1 eV were 0.4 eV from measured ones on average, and anion vacancies' 0.6 eV; formation energies were 0.5 eV off for Schottky and Frenkel pairs, nearly all in halides, and a like calculation of neutral oxygen vacancies was 0.8 eV off."}}, "run_times": {"this_property": ["Our DFT code, r²SCAN single point, 2 runs (8 atoms): 8 s (36 k-points) and 12 s (168 k-points) on 4 vCPUs.", "Our DFT code, r²SCAN single point with band energies, 3 runs (8 atoms): from 12 s (36 k-points, bands at 30 k-points) to 15 s (36 k-points, bands at 108 k-points) on 4 vCPUs, summing to 40 s.", "Our DFT code, HSE06 single point with band energies (8 atoms, 48 k-points, bands at 4 k-points): 67 s on 16 vCPUs (Intel Xeon).", "Our DFT code, r²SCAN DFPT Γ-point phonons, permittivity and Born charges with their ground state (8 atoms, 60 k-points, further k-points of its own for the field's response): 36 s on 16 vCPUs (Intel Xeon).", "pydefect, finite-size charge corrections, 18 runs: 2 to 5 s each on 4 vCPUs, summing to 41 s.", "Its runs, timed or not, include those on the perfect crystal, and any on an element, but not those behind its hull of competing phases."]}}